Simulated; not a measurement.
{"material": "amorphous C₈₉Si₁₁ at 3.146 g/cm³", "family": "covalent amorphous films", "design": {"base": "C", "second": "Si", "second_percent": 11, "third": null, "third_percent": 0, "fourth": null, "fourth_percent": 0, "packing": 100}, "nominal_atomic_percent": {"C": 89.0, "Si": 11.0}, "method": "One cell of this glass, which learned potentials quenched from the melt and DFT then relaxed. One cell's values scatter about the glass's. Springs hindered gas molecules from forming while it was hot, and where there is Si they also hinder any O from bonding to C or H. The density is an input. So fast a quench leaves far more dangling bonds than a real film has, and the composition may really crystallise or unmix. VASP then calculated the cells in r²SCAN+rVV10 at one k-point, without spin. A learned potential proposes how the ions follow a strain or a field, and directions in which it slides are pinned. That can leave one cell's modulus a fifth too high. The moduli are Voigt's averages, an upper bound. Neighbours are counted within 0.4 Å of the sum of their covalent radii but not across four-membered rings, and their means are over the atoms other than hydrogen. The mean bond length averages each kind of bond's median, and leaves out bonds to hydrogen. The formation energy is from the elements' crystals and molecules, with no correction. The electrons' responses are plain r²SCAN's. The spectrum is of independent electrons on a finer mesh, with the empty bands raised by HSE06's shift. The index is at 633 nm, from ε∞ in a finite field, with that spectrum's dispersion.", "check_against_measurements": {"summary": "Against measurements on deposited films, at their measured densities, this method's mean error, and its root-mean-square error in a change, were: Young's modulus 15% high and 31% (9 cases, and 4 with no value); index 31% high and 76% (10 cases, and 7 with no value); dielectric constant κ 4% low and 23% (13 cases, and 1 with no value). Over amorphous materials of all sorts, they were 1% high and 2% for 50 bond lengths, and 1% high and 13% for 53 coordination numbers. The index did no better than predicting no change. No formation energy or thermal conductivity was compared.", "properties": {"Young's modulus": {"bar": "missed, with an error in a change of 31%, against a bar of 22% and 143% for predicting no change", "least_change_taken_as_resolved": "37%"}, "dielectric constant κ": {"bar": "missed, with an error in a change of 23%, against a bar of 15% and 40% for predicting no change", "least_change_taken_as_resolved": "27%"}, "mean bond length": {"bar": "missed, with an error in a change of 2.7% among films, against a bar of 2% and 22% for predicting no change", "least_change_taken_as_resolved": "4%"}, "mean coordination number": {"bar": "missed, with an error in a change of 13% (15% among films), against a bar of 10% and 69% for predicting no change", "least_change_taken_as_resolved": "17%"}}, "failed": {"refractive index": "an error in a change of 76%, against a bar of 3.5% and 18% for predicting no change"}}, "atoms_in_the_cell": {"C": 89, "Si": 11}, "density_g_per_cm3": 3.146, "youngs_modulus_gpa": 537.027, "mean_coordination": 3.76, "mean_bond_length_angstrom": 1.62, "formation_energy_ev_per_atom": 0.643, "pressure_gpa": 12.728, "bulk_modulus_gpa": 298.438, "shear_modulus_gpa": 223.745, "hse06_gap_between_levels_at_gamma_ev": 0.858, "failures": ["It gave no response to a field. The electrons didn't reach self-consistency."], "structure_from_the_learned_potential": {"cubic_cell_side_angstrom": 8.993, "positions_angstrom": {"C": [[5.201, 6.992, 3.963], [7.377, 0.492, 4.244], [8.674, 1.318, 0.025], [5.943, 0.313, 4.353], [2.167, 7.688, 6.56], [5.131, 0.655, 6.523], [0.361, 4.134, 2.568], [4.572, 1.473, 7.639], [0.716, 6.395, 0.181], [5.521, 2.709, 7.721], [4.181, 3.547, 0.678], [3.274, 3.788, 3.68], [4.244, 5.903, 4.331], [2.668, 8.87, 4.269], [3.107, 1.76, 7.466], [2.623, 5.297, 8.119], [0.673, 0.269, 0.61], [2.569, 8.882, 1.85], [7.892, 6.928, 5.752], [6.622, 7.387, 6.058], [6.664, 8.002, 7.541], [8.073, 0.214, 2.992], [7.863, 7.811, 8.496], [7.848, 3.692, 7.17], [0.493, 0.145, 3.035], [4.876, 0.715, 8.911], [0.531, 0.747, 5.311], [2.792, 4.547, 5.83], [6.799, 2.701, 6.863], [8.146, 4.109, 4.595], [5.589, 1.487, 0.736], [0.716, 3.147, 1.342], [5.061, 7.521, 1.475], [6.485, 0.315, 7.072], [8.659, 3.157, 3.608], [1.961, 2.831, 0.719], [6.813, 4.515, 4.542], [8.325, 5.115, 2.003], [3.003, 2.623, 2.885], [0.146, 7.2, 7.943], [0.13, 5.183, 4.769], [2.078, 5.924, 0.277], [3.233, 5.944, 5.42], [3.115, 2.817, 1.438], [2.199, 3.953, 4.605], [1.191, 8.28, 7.46], [4.395, 8.384, 0.246], [0.076, 3.006, 7.306], [0.956, 0.696, 6.76], [2.378, 2.89, 8.211], [3.438, 4.053, 8.394], [8.47, 6.598, 4.478], [3.001, 8.74, 5.796], [5.179, 1.385, 5.136], [0.807, 5.626, 6.133], [1.307, 3.498, 7.41], [5.614, 2.892, 0.226], [2.519, 6.774, 2.56], [1.141, 8.743, 4.275], [6.151, 0.96, 1.96], [1.542, 6.333, 3.339], [8.15, 8.97, 0.448], [2.91, 8.585, 0.5], [4.447, 8.389, 6.094], [8.868, 1.542, 7.515], [8.648, 6.231, 6.865], [6.817, 5.54, 8.675], [8.482, 2.507, 0.962], [7.569, 5.147, 7.348], [4.229, 4.742, 3.519], [5.548, 7.956, 5.092], [4.427, 6.199, 1.085], [1.16, 4.951, 3.672], [7.282, 8.818, 1.734], [4.657, 7.96, 2.839], [6.64, 7.381, 1.605], [1.241, 0.264, 1.922], [1.753, 4.778, 6.923], [3.147, 8.077, 2.966], [8.688, 6.094, 1.015], [1.714, 6.699, 5.584], [0.934, 7.224, 4.376], [2.442, 0.97, 6.62], [5.237, 0.351, 3.021], [2.968, 6.206, 1.308], [7.537, 1.314, 6.727], [1.73, 8.718, 8.764], [7.446, 6.726, 0.476], [8.081, 0.882, 5.339]], "Si": [[7.04, 6.142, 3.168], [3.835, 1.277, 3.792], [5.03, 4.704, 1.885], [3.708, 6.806, 7.003], [7.033, 4.058, 0.876], [5.285, 6.718, 8.468], [1.265, 2.336, 4.223], [4.404, 3.996, 6.783], [5.84, 3.107, 5.246], [7.602, 2.045, 2.582], [6.145, 5.447, 6.082]]}}, "structure_relaxed_by_dft": {"cubic_cell_side_angstrom": 8.993, "positions_angstrom": {"C": [[5.242, 6.995, 3.948], [7.375, 0.504, 4.247], [8.687, 1.33, 0.012], [5.937, 0.33, 4.353], [2.162, 7.697, 6.552], [5.126, 0.647, 6.513], [0.361, 4.145, 2.546], [4.564, 1.427, 7.638], [0.732, 6.431, 0.175], [5.47, 2.67, 7.726], [4.195, 3.529, 0.712], [3.3, 3.792, 3.699], [4.386, 5.848, 4.456], [2.657, 8.874, 4.271], [3.099, 1.726, 7.484], [2.604, 5.267, 8.162], [0.666, 0.289, 0.602], [2.584, 8.884, 1.848], [7.884, 6.928, 5.737], [6.611, 7.396, 6.057], [6.699, 8.021, 7.492], [8.075, 0.248, 2.984], [7.867, 7.827, 8.472], [7.821, 3.698, 7.236], [0.496, 0.177, 3.027], [4.88, 0.663, 8.91], [0.528, 0.763, 5.293], [2.787, 4.524, 5.848], [6.785, 2.695, 6.888], [8.138, 4.131, 4.529], [5.554, 1.472, 0.734], [0.713, 3.163, 1.322], [5.074, 7.519, 1.48], [6.492, 0.336, 7.071], [8.656, 3.161, 3.572], [1.964, 2.826, 0.72], [6.816, 4.423, 4.598], [8.318, 5.118, 1.975], [2.952, 2.636, 2.893], [0.146, 7.211, 7.924], [0.132, 5.188, 4.755], [2.089, 5.93, 0.3], [3.248, 5.922, 5.454], [3.114, 2.817, 1.457], [2.203, 3.961, 4.606], [1.176, 8.294, 7.443], [4.414, 8.33, 0.255], [0.049, 3.025, 7.313], [0.944, 0.71, 6.745], [2.387, 2.871, 8.224], [3.431, 4.05, 8.434], [8.485, 6.604, 4.461], [2.988, 8.746, 5.782], [5.159, 1.378, 5.146], [0.799, 5.618, 6.135], [1.299, 3.507, 7.443], [5.582, 2.87, 0.211], [2.548, 6.761, 2.572], [1.135, 8.752, 4.274], [6.142, 0.973, 1.96], [1.557, 6.336, 3.347], [8.146, 8.992, 0.432], [2.919, 8.57, 0.497], [4.449, 8.373, 6.079], [8.865, 1.551, 7.505], [8.633, 6.231, 6.852], [6.808, 5.57, 8.671], [8.482, 2.526, 0.915], [7.522, 5.162, 7.34], [4.31, 4.685, 3.593], [5.566, 7.964, 5.071], [4.458, 6.174, 1.124], [1.177, 4.947, 3.67], [7.279, 8.851, 1.716], [4.668, 7.956, 2.845], [6.651, 7.421, 1.591], [1.238, 0.262, 1.915], [1.753, 4.767, 6.927], [3.16, 8.075, 2.971], [8.696, 6.123, 1.004], [1.722, 6.691, 5.583], [0.94, 7.236, 4.38], [2.431, 0.975, 6.607], [5.235, 0.373, 3.018], [2.99, 6.177, 1.35], [7.529, 1.344, 6.744], [1.725, 8.708, 8.764], [7.452, 6.741, 0.462], [8.075, 0.915, 5.336]], "Si": [[7.094, 6.253, 3.112], [3.813, 1.287, 3.795], [5.069, 4.664, 1.951], [3.71, 6.853, 6.974], [7.017, 4.051, 0.858], [5.223, 6.557, 8.472], [1.256, 2.361, 4.177], [4.389, 3.968, 6.797], [5.844, 3.069, 5.29], [7.58, 2.099, 2.528], [6.068, 5.427, 6.003]]}}, "run_times": ["melt and quenches on learned NEPs in LAMMPS, and an anneal on PET-MAD-S 1.6, 6 runs (100 atoms): 4,464 to 6,535 s each on 4 vCPUs (AMD EPYC, Intel Xeon).", "r²SCAN+rVV10 relaxation in VASP, 6 runs (100 atoms): 288 to 697 s each on 16 vCPUs (AMD EPYC, Intel Xeon).", "r²SCAN response to a field in VASP, with no result, 3 runs: 32 to 2,610 s each on 16 vCPUs (AMD EPYC).", "r²SCAN+rVV10 elastic constants in VASP, 6 runs (100 atoms): 400 to 1,058 s each on 16 vCPUs (AMD EPYC, Intel Xeon).", "HSE06 levels in VASP, 4 runs (100 atoms): 47 to 104 s each on 16 vCPUs (AMD EPYC).", "r²SCAN optical spectrum in VASP, 4 runs (100 atoms): 177 to 323 s each on 16 vCPUs (AMD EPYC).", "r²SCAN response to a field in VASP (100 atoms): 793 s on 16 vCPUs (AMD EPYC).", "a step, with no result: 270 s on 16 vCPUs (AMD EPYC)."]}